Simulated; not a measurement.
{"material": "Pm-3n V₃Si(111) on P6₃/mmc Hf(0001)", "family": "joints between two conductors", "design": {"substrate": "Hf", "film": "V3Si", "fit": 1}, "method": "One abrupt interface between two stoichiometric slabs in vacuum, at 0 K, with the film strained to the substrate. Indices are on the axes of each space group's standard setting. Each crystal was relaxed beforehand in r²SCAN+rVV10 in VASP. The learned potential PET-MAD ranked its faces and endings, and with D3 chose the arrangement, and but for magnetic metals and some other magnets set the film's thinning and inner displacements and each slab's far face, which DFT holds as they are. r²SCAN+rVV10 in our DFT code (PAW, 480 eV, dipole correction) relaxed up to 6 Å on each side of the interface, and the same atoms of each slab alone, for up to three pairs of endings. The values are those of the pair with the highest work of separation less the cost of its two cuts, which is the potential's less what the bare slabs gain in DFT.", "check_against_measurements": {"summary": "The works were compared with published values for 30 pairs. The 6 pairs of solid elements, whose values rest on estimated surface energies, were 0.27 J/m² off (root mean square), but the 24 of a metal on a carbide, nitride or boride, mostly measured as liquid drops and then raised by 28% (the median by which the solid metals' calculated surface energies exceed their liquids' measured surface tensions), were 1.3 J/m² too high on average, and their differences hardly beat predicting none (1.15 against 1.26 J/m²). The work functions of 41 faces, nearly all of elements, were 0.31 eV off, and 0.11 eV too low on average. Works between other compounds, and the distance, are unchecked. About a fifth of the library was added after this comparison: most of its magnets, ordered alloys and semimetals, every crystal of over 24 atoms, and those with Pr, Nd or a noble gas.", "properties": {"work of separation": {"bar": "missed, with an error in a change of 1.18 J/m², against a bar of 0.45 and 1.44 for predicting no change", "least_change_taken_as_resolved": "1.45 J/m²"}, "contact potential": {"bar": "missed, with an error in a change of 0.41 eV, against a bar of 0.30 and 0.82 for predicting no change", "least_change_taken_as_resolved": "0.45 eV"}}}, "warnings": ["V₃Si is taken to have no magnetic order, and so has no spin here, whether or not r²SCAN would give it a moment.", "Nothing tests how far the two crystals would react in time, or whether this interface could be grown. Other faces, endings or oxygen contents can give very different values."], "substrate": {"formula": "Hf", "space_group": "P6_3/mmc", "lattice_lengths_A": [3.183, 3.183, 5.022], "face": "(0001)", "cells_in_the_ending": 1, "outer_planes_before_relaxing": "Hf, Hf at 2.5 Å", "bare_work_function_eV": 4.62}, "film": {"formula": "V3Si", "space_group": "Pm-3n", "lattice_lengths_A": [4.673, 4.673, 4.673], "face": "(111)", "cells_in_the_ending": 1, "outer_planes_before_relaxing": "Si, V₃ at 0.7 Å, Si at 1.3 Å, V₃ at 2.0 Å", "on_the_relaxed_bare_face": "each element's outermost atom lies at a depth of 0.0 Å for Si and 0.6 Å for V", "note": "The lattice lengths are the unstrained crystal's, and the bare levels the strained film's.", "bare_work_function_eV": 4.09}, "fit": "1 cell of V₃Si(111) on 4 of Hf(0001), with [1-10] along [11-20], in 35.1 Å² and 56 atoms; the film is strained by −3.7% and −3.7% in the plane and +3.3% along its normal", "values": {"work_of_separation_J_per_m2": 4.33, "shortest_distance_across_A": 2.6, "contact_potential_eV": -0.53}, "standard_errors": {"work_of_separation_J_per_m2": 0.15, "contact_potential_eV": 0.12, "shortest_distance_across_A": 0.05}, "definitions": {"work_of_separation_J_per_m2": "The energy to part the interface into two relaxed slabs, with the film still strained.", "shortest_distance_across_A": "The shortest distance between an atom of the substrate and one of the film.", "contact_potential_eV": "The film's work function less the substrate's, on the bare faces that join.", "standard_errors": "Rough allowances for tied endings, a field in a slab, charge in r²SCAN's bands or a semimetal's gap on the k-mesh. They aren't statistical, and leave out the method's own error."}, "search": ["the learned potential PET-MAD, with D3's dispersion, relaxed 32 placings of 2 pairs of endings, and has a work of separation of 4.69 J/m² for this one", "Hf ends, before relaxing and in one cell of its face, in Hf, Hf at 2.5 Å", "V₃Si ends, before relaxing and in one cell of its face, in Si, V₃ at 0.7 Å, Si at 1.3 Å, V₃ at 2.0 Å"], "other_endings": ["in the same DFT with V₃Si ending in V₃, Si at 0.7 Å, V₃ at 1.3 Å, Si at 2.0 Å, which ranks 0.30 J/m² behind: contact potential −0.77 eV and work of separation 4.04 J/m², with a bare work function of 3.85 eV for V₃Si and V–Hf nearest across (its joined cell's furthest atom, of Hf, moved 0.34 Å)", "another pair of endings ties with the first, in this ranking or in the potential's alone, so its values could have come first"], "bonding": "shortest distance across 2.60 Å (Si–Hf, the film's atom first); contacts within 1.17 times their covalent radii and 0.7 Å of both atoms' shortest: Si–Hf 17.1 per nm² at 2.60–3.17 Å, V–Hf 25.6 per nm² at 2.80–3.23 Å", "structure": {"cell_A": [[6.365, 0.0, 0.0], [-3.183, 5.513, 0.0], [0.0, 0.0, 38.4]], "symbols": "Hf Hf Hf Hf Hf Hf Hf Hf Hf Hf Hf Hf Hf Hf Hf Hf Hf Hf Hf Hf V V V Si V V V Si V V V Si V V V Si V V V Si V V V Si V V V Si V V V Si V V V Si", "substrate_atoms": 20, "positions_from_the_learned_potential_A": [[1.59, 0.92, 7.64], [-0.0, 1.84, 10.07], [1.59, 0.92, 12.63], [0.0, 1.83, 15.19], [1.66, 1.19, 17.79], [-0.0, 3.67, 7.64], [-1.59, 4.59, 10.07], [-0.0, 3.68, 12.63], [-1.59, 4.66, 15.11], [-0.28, 3.59, 17.79], [4.77, 0.92, 7.64], [3.18, 1.84, 10.07], [4.77, 0.92, 12.63], [3.24, 1.8, 15.1], [4.97, 0.72, 17.78], [3.18, 3.67, 7.64], [1.59, 4.59, 10.07], [3.18, 3.68, 12.63], [1.54, 4.56, 15.1], [3.18, 3.67, 17.43], [0.66, 0.48, 30.75], [0.84, 3.08, 30.76], [4.86, 1.93, 30.76], [3.18, 3.67, 30.09], [2.33, 1.33, 29.52], [-0.73, 4.1, 29.51], [4.77, 0.07, 29.51], [-0.0, 1.83, 28.72], [3.95, 2.28, 28.11], [-2.36, 5.03, 28.11], [1.6, 3.7, 28.11], [-0.0, 5.51, 27.41], [-0.79, 3.2, 26.71], [5.58, 0.47, 26.71], [1.58, 1.83, 26.71], [3.18, 3.67, 26.04], [0.78, 4.16, 25.35], [3.97, 1.35, 25.35], [-1.56, 5.51, 25.35], [0.0, 1.83, 24.65], [2.41, 5.03, 23.97], [2.39, 2.32, 23.98], [-1.62, 3.66, 23.97], [-0.0, 5.51, 23.29], [0.78, 0.47, 22.56], [0.79, 3.19, 22.56], [4.8, 1.84, 22.56], [3.18, 3.67, 21.91], [2.34, 1.4, 21.28], [-0.8, 4.08, 21.28], [4.81, 0.02, 21.28], [-0.01, 1.83, 20.3], [3.98, 2.44, 19.82], [-2.52, 4.98, 19.83], [1.71, 3.59, 19.83], [-0.0, 5.51, 19.53]], "relaxed_positions_A": [[1.59, 0.92, 7.64], [-0.0, 1.84, 10.07], [1.59, 0.92, 12.63], [-0.0, 1.84, 15.17], [1.64, 1.16, 17.78], [-0.0, 3.67, 7.64], [-1.59, 4.59, 10.07], [0.0, 3.68, 12.63], [-1.58, 4.65, 15.09], [-0.24, 3.6, 17.78], [4.77, 0.92, 7.64], [3.18, 1.84, 10.07], [4.77, 0.92, 12.63], [3.22, 1.81, 15.09], [4.96, 0.75, 17.78], [3.18, 3.67, 7.64], [1.59, 4.59, 10.07], [3.18, 3.68, 12.63], [1.54, 4.58, 15.09], [3.18, 3.68, 17.47], [0.65, 0.47, 30.83], [0.84, 3.08, 30.83], [4.85, 1.93, 30.83], [3.18, 3.67, 30.16], [2.32, 1.33, 29.59], [-0.74, 4.1, 29.59], [4.76, 0.07, 29.59], [-0.01, 1.83, 28.79], [3.94, 2.28, 28.18], [-2.37, 5.03, 28.18], [1.59, 3.7, 28.18], [-0.01, 5.51, 27.49], [-0.79, 3.2, 26.78], [5.57, 0.47, 26.78], [1.57, 1.83, 26.78], [3.18, 3.67, 26.12], [0.78, 4.15, 25.42], [3.96, 1.35, 25.42], [-1.57, 5.51, 25.42], [-0.0, 1.83, 24.71], [2.41, 5.03, 24.02], [2.39, 2.32, 24.02], [-1.62, 3.66, 24.02], [-0.0, 5.51, 23.36], [0.78, 0.47, 22.59], [0.79, 3.2, 22.59], [4.79, 1.83, 22.59], [3.18, 3.67, 21.96], [2.37, 1.39, 21.31], [-0.81, 4.11, 21.31], [4.79, -0.0, 21.31], [-0.0, 1.83, 20.4], [3.95, 2.4, 19.84], [-2.47, 4.98, 19.84], [1.69, 3.63, 19.84], [-0.0, 5.51, 19.52]], "largest_force_eV_per_A": 0.047}, "run_times": ["structure search with the learned potential PET-MAD and D3 (56 atoms): 146 s on 16 vCPUs (AMD EPYC).", "r²SCAN+rVV10 relaxation of a slab in our DFT code, 5 runs (20 to 56 atoms): 82 to 240 s each on 16 vCPUs (AMD EPYC).", "r²SCAN+rVV10 single point of a slab in our DFT code, 5 runs (20 to 56 atoms): 37 to 168 s each on 16 vCPUs (AMD EPYC, Intel Xeon)."]}